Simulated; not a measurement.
{"property": "capture of carriers at a defect's level", "host": "α-quartz SiO₂", "formula": "SiO2", "space_group": "P3_221", "defect": "C on a site of O next to an interstitial K", "symbol": "C_O–K_i", "level": "(+2/+1)", "series": ["Capture at the levels of C_O–K_i in α-quartz SiO₂", "Capture at the (+2/+1) level of C_O in α-quartz SiO₂, alone and with a neighbouring defect", "Capture at the (+2/+1) level of K_i in α-quartz SiO₂, alone and with a neighbouring defect"], "method": "Every value is calculated by DFT, and not measured, in our plane-wave PAW DFT code. Each is under its method's name: the screened hybrid HSE06; DD-r²SCAN, which is r²SCAN with a share of 1/ε∞ = 0.417 of unscreened exact exchange; the middle-range hybrid HISS; or plain r²SCAN, whose gap is too narrow. The cell has 144 sites, on r²SCAN's lattice, with one mean-value k-point and smooth cutoffs centred on 510 eV (HSE06 and HISS) and 540 eV (DD-r²SCAN and r²SCAN). Each charge's start came from a search of many sites, shapes and spins in r²SCAN and HSE06, on an earlier build. HSE06 relaxed those starts. To find two states that a downhill path joins, one charge's structure is then given the other charge and relaxed. Each method relaxed both states at those spins, and followed each along the line through the minima, with closed shells kept unpolarised. Lower electronic states were searched for at both minima's structures, and not at the other points. The points take a looser SCF tolerance than the default, which moved a test's energy by under 0.2 meV. Where the carrier leaves its orbital on the defect, the difference of the two curves is extended as a straight line. Levels have Kumagai and Oba's correction (Phys. Rev. B 89, 195205), and count from that method's own band edges. The ions beyond the cell are added, as a second vibration that a point charge displaces, to the relaxation energies, Huang–Rhys factors, light, barriers and cross-sections. Cross-sections follow Alkauskas, Yan and Van de Walle (Phys. Rev. B 90, 075202), on each method's anharmonic curves. All take HSE06's electron–phonon coupling with the bands within 26 meV of the edge, uncorrected for the cell's charge, and a point charge's Sommerfeld factor at HSE06's harmonic mean mass. That analysis is by our own code. There is no spin–orbit coupling, dispersion term, vibrational entropy or narrowing of the gap by vibrations.", "lab_check": {"result": "This kind missed most of the marks that were set before it was compared with measurements. Only its levels passed. The figures are HSE06's, mostly for Si, Ge and GaN, and no gate oxide or silicon nitride was checked.", "levels": "Passed in HSE06 and DD-r²SCAN, and missed in the other two. 55 of 57 were found, and missed by 0.13 eV on average (10% of the gap), and by up to 0.67. DD-r²SCAN's missed by 0.13, HISS's by 0.18 and r²SCAN's by 0.28. Differences within a host missed by 0.14 eV, which is 90% of their mean size, though those over 0.2 eV had the right sign in 93% of pairs. The only three in oxides (Ga₂O₃ and ZnO) were all about 0.4 eV too shallow (34 to 71% of their depth). HSE06's gaps of GaN and AlN are 8% too narrow, and the other hybrids' 5 to 16% too wide. Oxides' gaps may be further off.", "relaxation_energies": "Missed. 20 were too large by 0.17 eV on average (53% of the measured mean), as an offset and not a factor, and the other hybrids' were larger still. In GaN about 0.07 eV of that comes from how the measured ones are defined. Changes within a host were good to 28%, and those over 0.1 eV had the right sign in 96% of pairs. Ten phonon energies were 37% too low, largely as they leave out the ions beyond the cell.", "light": "Missed. All 16 energies were too low, by 0.45 eV on average (17%; DD-r²SCAN's missed by 12% and HISS's by 11%) and by up to 1.3 in ZnO, though changes over 0.2 eV within a host all had the right sign. Ten widths in GaN were within 11% on average, but their order was unreliable.", "cross_sections": "Missed badly. 30 of 44 got a value. The 16 that release under three times their relaxation energy were off by a median factor of 10, and by up to 10⁵. The other 14 were off by a median factor of about 6,000, and by up to 10¹⁰ or more, nearly all too low, as were all 7 at attractive centres.", "barriers": "Missed. The cross-sections' own had a value for only 11, which missed by 0.02 eV on average, or as much as their size. Of the 16 classical barriers on the curves, 8 were under 0.1 eV, and the rest were 0.12 to 2.3 eV. So a high barrier or a small cross-section here doesn't show that the real capture is slow."}, "known_error": "A random sample, of 69 levels of 25 defects, was repeated in HSE06 in a cell about twice as large, at one k-point. In gaps over 2 eV the levels moved by 0.3% of the gap on average, the relaxation energies by 1.5% of their mean and the barriers by 5% of theirs. In narrower gaps those were 1.3%, 7% and 27%, the last mostly in a few cases. Cross-sections typically moved under twofold, but at worst by over 10⁵ (in Ge). By the later, fuller set of those repeats, about one in nine distances between the minima, and one in seven Huang–Rhys factors, moved by 10% or more. Searching 26 crossings in all coordinates changed their barriers by about 20% of their mean, and lowered 5 by over 0.1 eV. In a small cell, VASP's HSE06 repeated 172 sums of the two relaxation energies to 0.3% of their mean in the wider gaps, and to 0.5% in the narrower. In one more it ended in another electronic state, and was 55% higher. A barrier that rests on an extended curve is rough. Searching 61 defects again, with three times the random moves, found a lower state at 7 of their 183 stable charges (4%).", "definitions": "Q is the mass-weighted distance along the straight line from the higher charge's minimum (x = 0) to the lower's (x = 1). A charge's relaxation energy is its energy at the other's structure above its own minimum. Its phonon energy is from the cell's curvature along Q about that minimum, and its Huang–Rhys factor counts the phonons in its relaxation. A barrier on the curves is the least classical energy at which the two states meet, with the carrier at its band's edge. Tunnelling or a crossing off the line can make a real activation energy far lower, and a repulsive centre's field adds to it. Marcus's is (released − λ)²/4λ, for the mean relaxation energy λ, where the two are within twofold. A capture is inverted if it releases more than the final charge's relaxation energy. Light's energies are vertical ones, between the level and that band's edge. They're given where they lie in the gap and both charges keep the carrier on the defect, and don't show that it glows. A width is at half height, for a Gaussian. It takes one vibration along the line for all those in the cell, and so is narrower than they would give wherever soft and stiff ones both take part. A cross-section is for direct capture by many phonons alone, into one final structure, and is the coefficient over √(3kT/m), with the density-of-states mass. It leaves out capture through excited or hydrogen-like states, other vibrations, Auger capture and light, so a real one can be far larger. The carrier is taken to be in its band, though many oxides trap holes by themselves. A host's atom between the sites, with an empty site beside it, has sometimes just swung aside by about 1 Å, with its bonds whole. A small v is a vacancy.", "notes_with_values_in_HSE06_unless_they_name_another_method": ["Some of these results are doubtful; see the notes after them."], "band_gap_eV": {"HSE06": 7.82, "DD-r²SCAN": 10.58, "HISS": 8.97, "r²SCAN": 6.61}, "level_above_valence_band_eV": {"HSE06": 1.76, "DD-r²SCAN": 3.01, "HISS": 2.24, "r²SCAN": 0.8}, "distance_between_the_minima_u½Å": {"HSE06": 8.46, "DD-r²SCAN": 9.11, "HISS": 8.89, "r²SCAN": 8.1}, "longest_move_of_an_atom_Å": {"HSE06": 0.77, "DD-r²SCAN": 0.79, "HISS": 0.78, "r²SCAN": 0.74}, "part_of_each_relaxation_energy_from_ions_beyond_the_cell_eV": 0.33, "states": [{"charge": 2, "net_spin_μB": 1, "structure_in_HSE06": "One K lies between the sites, with 5 O at 2.46 to 2.63 Å, 4 Si at 3.00 to 3.15 Å and 1 C at 3.02 Å. One C lies between the sites, with 1 O at 1.49 Å, 2 Si at 1.93 to 1.94 Å and 1 K at 3.02 Å. A 2-fold site of O is empty, 1.51 Å from the K and 1.52 Å from the C. Those two atoms are 3.02 Å apart.", "relaxation_energy_eV": {"HSE06": 2.33, "DD-r²SCAN": 2.39, "HISS": 2.46, "r²SCAN": 1.8}, "phonon_energy_meV": {"HSE06": 47, "DD-r²SCAN": 46, "HISS": 48, "r²SCAN": 43}, "Huang_Rhys_factor": {"HSE06": 45.0, "DD-r²SCAN": 47.0, "HISS": 47.0, "r²SCAN": 37.0}}, {"charge": 1, "net_spin_μB": 2, "structure_in_HSE06": "One K lies between the sites, with 5 O at 2.41 to 2.69 Å, 1 C at 2.50 Å and 4 Si at 3.03 to 3.09 Å. One C lies 0.79 Å from a 2-fold site of O, with 2 Si at 1.82 Å and 1 K at 2.50 Å. Those two atoms are 2.50 Å apart.", "relaxation_energy_eV": {"HSE06": 4.57, "DD-r²SCAN": 5.19, "HISS": 5.09, "r²SCAN": 4.4}, "phonon_energy_meV": {"HSE06": 21, "DD-r²SCAN": 20, "HISS": 20, "r²SCAN": 21}, "Huang_Rhys_factor": {"HSE06": 210.0, "DD-r²SCAN": 250.0, "HISS": 240.0, "r²SCAN": 200.0}}], "electron_capture": {"reaction": "C_O–K_i(+2) + e⁻ → C_O–K_i(+1)", "centre": "attractive", "energy_released_eV": {"HSE06": 6.06, "DD-r²SCAN": 7.57, "HISS": 6.74, "r²SCAN": 5.81}, "barrier_rests_on_an_extended_curve_in": "HSE06, DD-r²SCAN, HISS and r²SCAN", "barrier_on_the_curves_eV": {"HSE06": "0.3 to 0.5, by where the extension begins", "DD-r²SCAN": "0.7 to 1.9, by where the extension begins", "HISS": "0.3 to 0.7, by where the extension begins", "r²SCAN": "0.2 to 0.4, by where the extension begins"}, "Marcus's_barrier_eV": {"HSE06": 0.5}, "emitted_light_eV": {"HSE06": 1.5, "DD-r²SCAN": 2.38, "HISS": 1.65, "r²SCAN": 1.41}, "its_width_at_0_K_eV": {"DD-r²SCAN": 0.73, "r²SCAN": 0.69}, "absorbed_light_that_frees_the_carrier_eV": {"DD-r²SCAN": 9.95}, "no_cross_section": "The curves give none."}, "hole_capture": {"reaction": "C_O–K_i(+1) + h⁺ → C_O–K_i(+2)", "centre": "repulsive", "energy_released_eV": {"HSE06": 1.76, "DD-r²SCAN": 3.01, "HISS": 2.24, "r²SCAN": 0.8}, "barrier_on_the_curves_eV": {"DD-r²SCAN": "not found, as the level stops moving", "HISS": 0.02}, "Marcus's_barrier_eV": {"HSE06": 0.21}, "emitted_light_eV": {"DD-r²SCAN": 0.63}, "absorbed_light_that_frees_the_carrier_eV": {"HSE06": 6.32, "DD-r²SCAN": 8.2, "HISS": 7.33, "r²SCAN": 5.19}, "doubts_on_the_cross_section": "In HSE06 the curves cross close to the minimum at which the coupling was taken, where a coupling that is linear in the move vanishes, so the cross-section may be off tenfold or more, mostly by being too small. A point charge overstates the repulsion of so heavy or weakly screened a carrier.", "direct_multiphonon_cross_section_at_300_K_cm²": {"HSE06": "under 1e-24", "r²SCAN": "under 1e-24"}, "in_HSE06": {"coupling_eV_per_u½Å": 0.0078, "coupling_taken_at": "C_O–K_i(+1)", "Sommerfeld_factor_at_300_K": 4.2e-10}}, "agreement_between_methods": {"the_level_lies": {"in the gap's lower half": "HSE06, DD-r²SCAN, HISS and r²SCAN"}, "the_electron's_capture_is": {"inverted": "HSE06, DD-r²SCAN, HISS and r²SCAN"}, "the_hole's_capture_is": {"not inverted": "HSE06, HISS and r²SCAN", "inverted": "DD-r²SCAN"}, "range_of_λ_among_the_hybrids_as_percent_of_its_mean": 9}, "atoms_in_HSE06": {"orbital_that_takes_the_carrier": "By Löwdin's projections at x = 0.43 and one k-point, which can make like atoms differ, it has 64% on C1 (mostly p) and 20% on O1 (mostly p), and 0% on the half of the atoms that is furthest from the defect.", "bonds_and_near_distances_that_change_most_Å_from_+2_to_+1": ["O1–C1 1.495 → 2.778", "K1–C1 3.024 → 2.500", "O1–Si4 1.838 → 1.614", "O3–K1 3.478 → 3.258", "O2–K1 2.499 → 2.692", "Si3–O1 1.788 → 1.615"], "columns": "atom | place at x = 0, in Å from the defect's middle | move to x = 1, in Å | moments at x = 0 and 1, in μB | Bader charges likewise", "nearest_atoms": ["K1 | -1.22 -0.87 0.23 | -0.24 0.08 0.25 | 0.01 0.09 | 0.86 0.84", "C1 | 1.24 0.83 -0.26 | -0.54 -0.40 0.37 | 0.67 1.38 | -0.91 -1.52", "O1 | 2.17 1.70 -1.04 | 0.35 0.29 -0.26 | 0.10 0.03 | -1.43 -1.67", "Si1 | 1.60 -0.99 -0.80 | -0.20 -0.06 0.11 | 0.06 0.15 | 3.24 3.27", "Si2 | 0.30 1.71 1.19 | -0.15 -0.07 0.16 | 0.04 0.14 | 3.25 3.27", "O2 | 0.38 -1.85 -1.43 | -0.15 -0.23 0.25 | 0.00 0.01 | -1.67 -1.68", "Si3 | 2.50 0.85 -2.58 | -0.01 0.08 0.06 | 0.01 0.01 | 3.33 3.35", "Si4 | 3.25 3.08 -0.47 | 0.18 0.06 -0.15 | 0.01 0.00 | 3.33 3.35", "O3 | -3.46 1.38 1.65 | -0.05 0.03 0.08 | 0.00 0.00 | -1.67 -1.67", "O4 | 3.91 1.29 -3.10 | 0.01 -0.41 -0.13 | 0.00 0.00 | -1.67 -1.68"]}, "curves_in_HSE06": {"columns": "x | Q in u½Å | the cell's energy in eV above its own minimum, of C_O–K_i(+2) | of C_O–K_i(+1). Brackets mark a point that the curve leaves out, as one charge's electrons are changing their state there or before it, and a dash one that wasn't obtained.", "points": ["-0.28 | -2.37 | 2.678 | –", "-0.23 | -1.91 | 1.457 | –", "-0.16 | -1.38 | 0.618 | (5.570)", "-0.13 | -1.11 | 0.363 | (5.255)", "0.00 | 0.00 | 0.000 | (4.233)", "0.14 | 1.21 | 0.203 | 3.063", "0.29 | 2.42 | 0.576 | 2.008", "0.43 | 3.62 | 0.948 | 1.220", "0.57 | 4.83 | 1.269 | 0.666", "0.71 | 6.04 | 1.534 | 0.293", "0.86 | 7.25 | 1.765 | 0.073", "1.00 | 8.46 | 1.994 | 0.000", "1.20 | 10.12 | (2.352) | 0.148", "1.39 | 11.79 | – | 0.619", "1.58 | 13.38 | – | 1.423", "1.77 | 14.97 | – | 2.626"]}, "host_crystal": {"primitive_cell_Å": ["4.9192 0.0000 0.0000", "-2.4596 4.2602 0.0000", "0.0000 0.0000 5.4160"], "supercell_matrix": [[-2, 1, 0], [-2, -3, 0], [2, 1, 2]], "nearest_image_Å": 13, "means_over_directions_in_r²SCAN": {"optical_permittivity": 2.4, "static_permittivity": 4.5, "mean_longitudinal_optical_phonon_meV": 124}, "masses_of_one_band_and_valley_in_HSE06": {"electron": {"density_of_states": 0.49, "harmonic_mean": 0.49}, "hole": {"density_of_states": 4.2, "harmonic_mean": 3.0}}}, "notes_on_the_results": {"notes_with_values_in_HSE06_unless_they_name_another_method": ["In C_O–K_i(+2), C has left its site.", "This C_O–K_i(+1) lies 0.06 eV above the lowest that was found at that charge. The level between the two charges' lowest states is at 1.70 eV from the valence band's edge.", "At the other charge's structure C_O–K_i(+1) has a lower electronic state than the one whose values are given: by 2.16 eV in HSE06 (net spin 0 μB), 2.40 eV in HISS (net spin 0 μB) and 1.87 eV in r²SCAN (net spin 0 μB).", "In HSE06, DD-r²SCAN and HISS the range of the electron's barrier includes an extension from a point at which two orbitals seem to mix, which tends to be too high.", "In HSE06 the carrier changes its orbital on the defect between the minima. The curves keep to one orbital, so barriers beyond that change are less sure.", "In HSE06, DD-r²SCAN, HISS and r²SCAN an atom moves by over 0.6 Å, so one straight vibration describes the change only roughly.", "In DD-r²SCAN the level stops moving along the line before it reaches the valence band. An excited state, which an extended curve may follow, or other motions could still take it there, so this doesn't show that holes are captured slowly.", "In HISS the curves leave out one or more points at or between the minima, from where the energy or slope breaks from their trend, so barriers beyond that are less sure.", "In r²SCAN the relaxation energy of C_O–K_i(+2) is from a calculated point that the curves leave out, where the carrier has partly spread. The extended curve passes above it, at 2.18 eV, since the spreading lowers that point and the extension can overshoot.", "A level that involves a strongly relaxed state can depend on the cell. "]}, "run_times": ["HSE06 relaxation and search for lower electronic states in our DFT code, 3 runs (145 atoms): 21 to 28 s each on one H100.", "HSE06 in our DFT code: both charges' relaxations, the points of both curves, and the searches for lower electronic states (145 atoms): 177 s on one H100.", "HSE06 relaxation of the perfect supercell, and band edges in the primitive cell, in our DFT code (144 atoms): 15 s on one H200.", "HSE06 electron–phonon couplings with the band edges in our DFT code (145 atoms): 127 s on one H100.", "DD-r²SCAN in our DFT code: both charges' relaxations, the points of both curves, and the searches for lower electronic states (145 atoms): 346 s on one H100.", "DD-r²SCAN relaxation of the perfect supercell, and band edges in the primitive cell, in our DFT code (144 atoms): 14 s on one H200.", "HISS in our DFT code: both charges' relaxations, the points of both curves, and the searches for lower electronic states (145 atoms): 320 s on one H100.", "HISS relaxation of the perfect supercell, and band edges in the primitive cell, in our DFT code (144 atoms): 24 s on one H200.", "r²SCAN in our DFT code: both charges' relaxations, the points of both curves, and the searches for lower electronic states (145 atoms): 795 s on 32 vCPUs (AMD EPYC 9755).", "r²SCAN relaxation of the perfect supercell, and band edges in the primitive cell, in our DFT code (144 atoms): 10 s on 32 vCPUs (AMD EPYC)."]}